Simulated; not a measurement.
{"formula": "NaCaGeO3(OH)", "space_group": "P2_1", "property": "refractive index and optical absorption", "method": {"name": "r²SCAN by independent particles, moved to HSE06's gap, without excitons, local fields, phonons or spin–orbit coupling", "program": "dft", "known_error": "In our tests on 54 crystals with direct gaps over 1.2 eV, it missed the refractive index measured below the gap by 3% on average, while Abbe numbers were about a quarter too high, and absorption near the edge was often only half the measured."}, "notes": ["The remaining notes are on the crystal's structure and ground state.", "The gap in r²SCAN is typically 20 to 30% too narrow, by our tests."], "values": {"refractive_index_at_long_wavelengths": 1.65, "electronic_permittivity": 2.72, "refractive_index_at_589_nm": 1.67, "refractive_index_at_589_nm_by_polarisation": {"at 31° from a": 1.65, "along b": 1.65, "at 57° from c": 1.7}, "birefringence_at_long_wavelengths": 0.051, "birefringence_at_589_nm": 0.053, "abbe_number": 52, "onset_of_direct_absorption_at_1_per_μm_eV": 5.9, "onset_above_band_gap_eV": 0.26, "onset_of_direct_absorption_at_10_per_μm_eV": 6.44, "direct_absorption_at_589_nm_per_μm": 0, "efficiency_of_an_ideal_solar_cell_0.5_μm_thick_by_direct_absorption_percent": 0.0}, "structure": {"cell": {"a": 5.549, "b": 7.113, "c": 5.576, "beta": 115.76}, "sites": [["Na", "2a", 0.1312, 0, 0.2403], ["Ca", "2a", 0.4959, 0.7502, 0.0072], ["Ge", "2a", 0.1535, 0.5116, 0.3759], ["O", "2a", 0.1906, 0.0011, 0.8134], ["O", "2a", 0.2614, 0.5025, 0.7202], ["O", "2a", 0.2952, 0.3042, 0.2929], ["O", "2a", 0.2948, 0.7029, 0.2874], ["H", "2a", 0.4606, 0.266, 0.4625]], "relaxed_in": "r²SCAN", "starting_structure": "a calculated one from the Open Quantum Materials Database"}, "ground_state": {"method": "r²SCAN", "program": "dft", "energy_above_hull_meV_per_atom": 0, "magnetic_order": "none"}, "notes_on_the_results": {"notes": ["Every transition is moved up by 1.10 eV, which makes the least direct gap 5.64 eV, as in HSE06. That is also its band gap.", "The transition across r²SCAN's least direct gap, at Γ, is weak: its Kane energy 2|p|²/m is 0.09 eV, as a mean over polarisations. The first transition at that point whose mean Kane energy is 1 eV or more lies 0.25 eV higher.", "Some polarisation reaches 1 per μm at 5.88 eV, and at 5.96 eV all of them do, a spread of 0.08 eV. The first polarisation lies at 36° from a and the last at 26° from c, 75° apart.", "Up to 13 eV, the mean ε₂, smoothed by 0.1 eV, has peaks of 2.0 at 8.3 eV, 3.3 at 10.2 eV and 3.0 at 11.9 eV.", "The onsets share the error of HSE06's gap. In our tests on crystals other than halides to which it gave 4 to 6 eV, HSE06 missed 14 measured band gaps by 0.4 eV on average, nearly always too narrow, and 28 edges of absorption by as much, either way."]}, "run_times": {"this_property": ["HSE06 single point with band energies (16 atoms, 32 k-points, bands at 5 k-points): 46 s on 16 vCPUs (Intel Xeon).", "r²SCAN single point with independent-particle optics (16 atoms, 90 k-points, 113 bands, k·p interpolation between the k-points): 2.1 min on 4 vCPUs (Intel Xeon).", "r²SCAN single point with independent-particle optics (16 atoms, 90 k-points, 1 k-point for the optics, 40 empty bands): 75 s on 4 vCPUs (Intel Xeon).", "Together these used 26 vCPU-minutes."]}}